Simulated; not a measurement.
{"formula": "CsK2ReO4", "space_group": "I-4", "property": "Bader charges", "method": {"name": "r²SCAN, with Bader's analysis of the density", "program": "our DFT code", "known_error": "In our tests on over 100 crystals, our DFT code's and VASP's mean charges of an element differed by 0.01 e in the median, and by about 0.3 e at most, in perchlorates, where our DFT code's match a calculation with all the electrons."}, "notes": ["A Bader charge is not an oxidation state: in a salt it's usually smaller, and in an alloy it also counts how the atoms share the space.", "Our own script averages the atoms' charges, and gives any maximum of the density on a bond between two like atoms of a non-metal or metalloid to those atoms.", "The values leave out spin–orbit coupling.", "The remaining notes are on the crystal's structure and ground state.", "The gap in r²SCAN is typically 20 to 30% too narrow, by our tests."], "values": {"mean_charges_e": {"Cs": 0.83, "K": 0.86, "Re": 2.12, "O": -1.17}, "mean_basin_volumes_Å3": {"Cs": 33.2, "K": 21.4, "Re": 20.8, "O": 17.4}}, "structure": {"cell": {"a": 6.317, "c": 8.345}, "sites": [["Cs", "2a", 0, 0, 0], ["K", "2b", 0, 0, 0.5], ["K", "2c", 0, 0.5, 0.25], ["Re", "2d", 0, 0.5, 0.75], ["O", "8g", 0.1766, 0.2821, 0.7004]], "relaxed_in": "r²SCAN", "starting_structure": "a calculated one from the Alexandria database"}, "ground_state": {"method": "r²SCAN", "program": "our DFT code", "energy_above_hull_meV_per_atom": 28, "magnetic_order": "none"}, "run_times": {"this_property": ["Our DFT code, r²SCAN single point with Bader charges (8 atoms, 6×6×6 k-mesh): 12 s on 4 vCPUs (Intel Xeon)."]}}